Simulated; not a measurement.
{"formula": "Cs3PrAc2O6", "space_group": "C2/m", "property": "refractive index and optical absorption", "method": {"name": "r²SCAN by independent particles, moved to HSE06's gap, without excitons, local fields, phonons or spin–orbit coupling", "program": "our DFT code", "known_error": "We have no test with 4f electrons held in the core, and in our tests on 54 other crystals with direct gaps over 1.2 eV, it missed the refractive index measured below the gap by 3% on average."}, "notes": ["The 4f electrons of Pr are held in the core, so every transition from or to them is missing, and the real crystal can absorb light below these onsets.", "The onsets share the error of HSE06's gap. In our tests on six semiconductors with 4f electrons in the core, HSE06's gap was narrower than the measured one, mostly an edge of absorption, by 0.35 eV on average and by up to 0.6.", "Coordinates of k are in the reciprocal axes of the conventional cell.", "The remaining notes are on the crystal's structure and ground state.", "Pr is calculated as trivalent, with its 4f electrons held in the core, so their moment and levels are left out. Its PAW file is pslibrary's, regenerated with an added f projector that was set by agreement with VASP.", "Pr's filled 4f level can really lie above the anions' bands, and narrow the gap greatly.", "The gap in r²SCAN is usually too narrow, unless a real 4f level lies inside it.", "With spin–orbit coupling a gap in r²SCAN is usually too narrow, so it needn't be nearer the real one than the gap without.", "The ground state's values with spin–orbit coupling are our DFT code's without it, plus the changes that VASP finds in r²SCAN, since our DFT code can't add it with our PAW files that hold 4f electrons in the core."], "caution": "Some of these results are doubtful; see the notes after them.", "structure": {"cell": {"a": 6.65, "b": 11.516, "c": 7.29, "beta": 107.69}, "sites": [["Cs", "2a", 0, 0, 0], ["Cs", "4g", 0, 0.335, 0], ["Pr", "2d", 0, 0.5, 0.5], ["Ac", "4h", 0, 0.1668, 0.5], ["O", "4i", 0.2345, 0, 0.6745], ["O", "8j", 0.2198, 0.3382, 0.6739]], "relaxed_in": "r²SCAN", "starting_structure": "a calculated one from the Alexandria database"}, "values": {"refractive_index_at_long_wavelengths": 1.9, "electronic_permittivity": 3.6, "refractive_index_at_589_nm": 1.94, "refractive_index_at_589_nm_by_polarisation": {"perpendicular to the ab plane": 1.9, "along a": 1.95, "along b": 1.95}, "birefringence_at_long_wavelengths": 0.053, "birefringence_at_589_nm": 0.057, "abbe_number": 34, "onset_of_direct_absorption_at_1_per_μm_eV": 4.04, "onset_above_band_gap_eV": 0.19, "onset_of_direct_absorption_at_10_per_μm_eV": 5.33, "direct_absorption_at_589_nm_per_μm": 0, "efficiency_of_an_ideal_solar_cell_0.5_μm_thick_by_direct_absorption_percent": 0.0}, "ground_state": {"method": "r²SCAN", "program": "our DFT code", "energy_above_hull_meV_per_atom": 5, "magnetic_order_without_4f_moments": "none"}, "notes_on_the_results": {"notes": ["Every transition is moved up by 0.92 eV, which makes the least direct gap 3.85 eV, as in HSE06. That is also its band gap.", "The transition across r²SCAN's least direct gap, at the zone-boundary point k = (0, 1, 0), is forbidden or nearly so: its Kane energy 2|p|²/m is under 0.01 eV. The first transition at that point whose mean Kane energy is 1 eV or more lies 2.71 eV higher.", "Some polarisation reaches 1 per μm at 3.98 eV, and at 4.14 eV all of them do, a spread of 0.16 eV. The first polarisation lies along b and the last perpendicular to the ab plane, 90° apart.", "Up to 11 eV, the mean ε₂, smoothed by 0.1 eV, has a peak of 5.1 at 8.2 eV.", "Spin–orbit coupling, which is left out, narrows the least direct gap by an estimated 0.21 eV, and may move the onsets by as much.", "The remaining notes are on the crystal's structure and ground state.", "The ground state's band edges weren't searched for again with spin–orbit coupling, so its gap with that may be too wide."]}, "run_times": {"this_property": ["Our DFT code, HSE06 single point with band energies (12 atoms, 36 k-points, bands at 4 k-points): 4.6 min on 16 vCPUs (Intel Xeon).", "Our DFT code, r²SCAN single point with independent-particle optics, 2 runs (12 atoms, 63 k-points): 41 s (1 k-point for the optics, 53 empty bands) and 11 min (80 empty bands, k·p interpolation between the k-points) on 4 vCPUs (Intel Xeon).", "Together these used 2.0 vCPU-hours."]}}